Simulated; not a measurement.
{"formula": "Sr2InNbO6", "space_group": "P2_1/c", "property": "point defect", "of": {"defect": "Cr on Nb's site"}, "method": {"name": "r²SCAN supercell at one k-point, searched from several starting structures in PBEsol, relaxed in VASP, given its energies by single points in our DFT code, corrected for its size, and set against HSE06's band edges", "program": "VASP 6.6.1 for the supercells' structures, with our DFT code for their energies, our DFT code for the band edges and the permittivity, and pydefect 0.10.1 for the correction", "known_error": "Twenty-nine levels of Ti to Cu, nearly all in tetrahedral semiconductors, were 0.2 eV from measured ones on average, but both in gaps of over 3.5 eV were 0.8 too high; formation energies were 0.5 eV off for Schottky and Frenkel pairs, nearly all in halides, and a like calculation of neutral oxygen vacancies was 0.8 eV off. All those tests but the oxygen vacancies' had VASP's energies for the supercells, and not our DFT code's. The cells weren't relaxed again in our DFT code, which would usually change the energies only slightly. A capture's relaxation and emission peak are more sensitive to that."}, "notes": ["Charges from +2 to −3 were calculated, in a supercell of 80 atoms whose images lie 11.5 Å apart. There, at one mean-value k-point, away from Γ, VASP relaxed 26 defect structures with PBEsol, and then, with r²SCAN, the best at each charge that the defect held. A relaxation stops, often at its first step in the second functional, once it is predicted to gain under 4 meV more in the first or 8 meV in the second, and that gain is counted. One that runs out of steps may have up to 50 meV left. The size correction (after Kumagai and Oba) uses a static permittivity of 23 to 26 by axis.", "Where Cr has a partly filled d or f shell, its levels are less sure, since r²SCAN misplaces such a shell.", "Only the nearest neighbours are listed, so longer bonds may be left out. In such a compound of Nb, HSE06's gap may be too wide as well as too narrow, and the levels' depths err with it. The edges' error also passes into the formation energies of charged states, and of those with a shallow or localised carrier.", "The remaining notes are on the crystal's structure and ground state.", "In a wide-gap oxide of Ti, V, Nb, Ta, Mo or W, the gap in r²SCAN is typically 0 to 15% below the measured edge of absorption, by our tests."], "caution": "Some of these results are doubtful; see the notes after them.", "values": {"host_band_gap_eV": 5.28, "stable_charges": [1, 0, -1, -2], "further_charges_may_be_stable": true, "transition_levels": [{"charges": "+1/0", "above_valence_band_eV": 1.57, "below_conduction_band_eV": 3.71}, {"charges": "0/-1", "above_valence_band_eV": 2.1, "below_conduction_band_eV": 3.18}, {"charges": "-1/-2", "above_valence_band_eV": 2.92, "below_conduction_band_eV": 2.35}], "formation_energy_with_fermi_level_at_valence_band_top_eV": {"+1": -0.16, "0": 1.41, "-1": 3.51, "-2": 6.43}, "formation_energy_with_fermi_level_in_mid_gap_eV": 0.87, "growth_for_these_energies": {"favours_the_defect": "most", "chemical_potentials_from_elements_at_0_K_eV": {"Cr": -5.17, "Nb": -8.72}, "in_equilibrium_with": ["solid SrIn₂O₄ from the Materials Project", "solid Sr₃Cr₂O₈ from the Materials Project"]}, "unpaired_electrons": {"+1": 0, "0": 1, "-1": 2, "-2": 3}, "capture_of_a_carrier": {"charge_before": -2, "captures": "hole", "zero_phonon_line_eV": 2.92, "relaxation_energy_eV": 0.91, "mean_phonon_energy_meV": 73, "huang_rhys_factor": 12.6, "classical_barrier_to_nonradiative_capture_eV": 1.1, "emission_peak_if_radiative_eV": 2.01, "emission_width_at_300_K_eV": 0.64}}, "structure": {"cell": {"a": 5.734, "b": 5.769, "c": 9.947, "beta": 125.29}, "sites": [["Sr", "4e", 0.2435, 0.0303, 0.7496], ["In", "2a", 0, 0, 0], ["Nb", "2d", 0.5, 0, 0.5], ["O", "4e", 0.1909, 0.206, 0.4646], ["O", "4e", 0.2579, 0.7257, 0.4623], ["O", "4e", 0.33, 0.0162, 0.2605]], "relaxed_in": "r²SCAN", "starting_structure": "a measured one from the Crystallography Open Database"}, "ground_state": {"method": "r²SCAN", "program": "our DFT code", "energy_above_hull_meV_per_atom": 0, "magnetic_order": "none"}, "notes_on_the_results": {"notes": ["Aligned by the mean electrostatic potential, HSE06's valence-band top lies 0.75 eV below r²SCAN's, and its conduction-band bottom 0.35 eV above r²SCAN's, whose gap is 4.18 eV with the supercell's settings. Unless it is said below, a deep level stays put while those edges move, so its depth changes by that edge's shift.", "The formation energies and levels are from single points in our DFT code with r²SCAN, at the same k-point, on the structures that VASP relaxed: the perfect cell's and the defect's at charges of +2, +1, 0, −1, −2 and −3. The elements' energies are our DFT code's too, as the chemical potentials are. The structures, the spins, the orbitals that decide which states count and the relaxation that follows a capture are VASP's. So are r²SCAN's own gap and band edges above, and the energy by which the perfect crystal traps a carrier, which therefore compares only roughly with the energies here.", "At a charge of +1, it has 6 O at 1.84 to 1.87 Å, where Nb had 6 O at 1.99 Å. At a charge of 0, with one unpaired electron and 87% of the atoms' spin on one Cr, it has 6 O at 1.87 to 1.92 Å, where Nb had 6 O at 1.99 Å. At a charge of +2, with one unpaired electron and 66% of the atoms' spin on one O, it has 6 O at 1.71 to 2.12 Å, where Nb had 6 O at 1.99 Å. At a charge of −1, with two unpaired electrons and 93% of the atoms' spin on one Cr, it has 6 O at 1.93 to 1.96 Å, where Nb had 6 O at 1.99 Å. At a charge of −2, with three unpaired electrons and 96% of the atoms' spin on one Cr, it has 6 O at 2.01 Å, where Nb had 6 O at 1.99 Å.", "At a charge of −2 the defect can capture a hole from the valence-band top, which frees 2.92 eV. The atoms then move, by 1.5 amu^½ Å in mass-weighted distance, and give 0.91 eV to phonons, so the emission peaks at 2.01 eV. Of that relaxation, 0.41 eV is the correction for the cell's size, mostly for the ions' polarisation beyond it. The motion and its forces are only those within the cell. By the forces that set off that motion, the phonons' mean energy is 73 meV, and so the Huang–Rhys factor is 13. That makes the band 0.61 eV wide at half its height in the cold, and 0.64 eV at 300 K. The two states' parabolas cross 1.1 eV up, which is the classical barrier to capture without light. Any error in HSE06's gap passes into these energies. Stiff modes rule the phonons' mean energy, so the Huang–Rhys factor is a lower bound. This isn't the light of a transition within Cr's own d or f shells, which wasn't calculated. The hole is taken from its band's edge, though by this method it first traps itself in this crystal, by 0.59 eV, which would lower the zero-phonon line by as much. In our tests in GaN, this method's emission peaks were 0.15 to 0.9 eV too low.", "At a charge of +2 the last hole lies on the host, is repelled by the defect, and is bound by less than the valence-band top moves from r²SCAN to HSE06, so that charge isn't counted. Whether a charge more positive than +1 is stable isn't known, since that turns on an energy that this method can't give.", "These numbers aren't settled, and are only for information. With the Fermi level at the valence-band top, the formation energy came out at −0.88 eV at a charge of +2. Counted from the valence-band top, the runs put the level (+2/+1) at 0.72 eV.", "With the Fermi level at the valence-band top, the formation energy is 14.54 eV at a charge of −3. By these runs that charge is never stable, and in a larger cell the defect may not keep it.", "O₂ is taken as no richer than at 1000 K and 1 bar, and all else is at 0 K. With the Fermi level less than 0.16 eV above the valence-band top, or less than 2.06 eV below the conduction-band bottom, its energy is below zero, so it would form until it had pushed the Fermi level back.", "The remaining notes are on the crystal's structure and ground state.", "Learned potentials relaxed some other structures of this formula and put them higher, and DFT didn't calculate them, so one may still be lower."]}, "run_times": {"this_property": ["Our DFT code, r²SCAN single point, 8 runs: from 15 s (20 atoms, 36 k-points) to 6.8 min (80 atoms, 1 k-point, spin-polarised) on 4 vCPUs, summing to 17 min.", "Our DFT code, HSE06 single point with band energies (20 atoms, 24 k-points, bands at 5 k-points): 77 s on 16 vCPUs (AMD EPYC).", "Our DFT code, r²SCAN single point with band energies (20 atoms, 64 k-points, bands at 4 k-points): 15 s on 4 vCPUs (AMD EPYC).", "Our DFT code, r²SCAN DFPT Γ-point phonons, permittivity and Born charges with their ground state (20 atoms, 36 k-points, further k-points of its own for the field's response): 1.8 min on 16 vCPUs (Intel Xeon).", "pydefect, finite-size charge corrections, 32 runs: 2 to 4 s each on 4 vCPUs, summing to 73 s.", "Its runs, timed or not, include those on the perfect crystal, and any on an element, but not those behind its hull of competing phases."]}}